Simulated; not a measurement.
{"formula": "Y5Au2Te2", "space_group": "Cmce", "property": "magnetic ground state among collinear orders", "method": {"name": "r²SCAN+rVV10", "program": "dft", "known_error": "On metals with no moment on V to Ni or in an f shell in our tests, it told rightly whether a magnet has a net moment or is an antiferromagnet in 4 of 7, gave moments to 7 of 18 that have no magnetic order, and made weak magnets' moments several times too large. Its competing phases and elements may have used any of our builds. Put on one zero, their energies agreed within 0.13 meV per atom in nine of ten, but about one magnetic run in fifty ended in another state."}, "notes": ["The moments are spins alone, and a site's is that within a sphere whose radius is about 0.4 of its atom's shortest bond.", "A label such as Y1 counts that element's sites, in the structure's order.", "The values with spin–orbit coupling rest on a further run, with no atom moved and the spins started along c. All the others leave it out."], "caution": "Some of these results are doubtful; see the notes after them.", "structure": {"cell": {"a": 15.379, "b": 7.957, "c": 7.898}, "sites": [["Y", "4a", 0, 0, 0], ["Y", "16g", 0.1232, 0.1621, 0.3403], ["Au", "8f", 0, 0.1355, 0.6336], ["Te", "8d", 0.206, 0, 0]], "relaxed_in": "r²SCAN+rVV10", "starting_structure": "a calculated one from the Alexandria database"}, "values": {"magnetic_order": "ferromagnetic", "kind_of_order_is_decided_in_this_method": false, "net_moment_μB_per_formula_unit": 0.82, "magnetisation_T": 0.04, "site_moments_μB": {"Y1": 0.08, "Y2": 0.05, "Au": 0.03}, "spin_polarisation_at_fermi_level_percent": -33, "with_spin_orbit": {"net_spin_moment_μB_per_formula_unit": 0.34}, "without_it_on_the_same_k_points": {"net_spin_moment_μB_per_formula_unit": 0.66}, "list_of_orders": [{"order": "parallel spins", "energy_meV_per_magnetic_atom": -0.7}, {"order": "no moments", "energy_meV_per_magnetic_atom": 0}]}, "ground_state": {"method": "r²SCAN+rVV10", "program": "dft", "energy_above_hull_meV_per_atom": 0}, "notes_on_the_results": {"notes": ["By their coarse meshes of k-points, the list's energies can be several meV off.", "The polarisation is averaged over about 0.1 eV, and is negative since it favours the minority spin.", "The magnetic order is undecided, since the lowest states are too close to rank with confidence. One of them has no moments, and the values are for another. The pairs that Te bridges at over 140° are Y–Te–Y at 6.07 Å (146°) and 6.12 Å (144°). DFT often gives a metal weak moments that the real one lacks, so this one's may not be real.", "This is the lowest state found from seven collinear starts. The list's distances and energies, per Y, are from rougher runs with fewer k-points, on the structure relaxed from parallel spins. With the full k-points, and relaxed only where that promised a gain, the best other state lies 0.9 meV per Y higher."]}}